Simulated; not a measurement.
{"formula": "TaNi6Cu5", "space_group": "P2/m", "property": "orbital make-up of the electronic states", "method": {"name": "r²SCAN, with Löwdin's projections of the states", "program": "our DFT code", "known_error": "In our tests on 61 crystals, our DFT code and VASP agreed within 0.05 eV on a centre and 1 point on a share nine times in ten, but another choice of orbitals often changes a share by 10 to 60% of itself, and typically moves a centre by 0.1 eV, or by 0.3 for an early metal's d and 0.7 for a metal's p."}, "notes": ["Our DFT code projects the states on free atoms' orbitals, made orthogonal by Löwdin's method, and our own script averages over energy, so counts and shares are approximate.", "A shell's centre is the mean energy of the middle 80% of its filled states, over all its element's atoms, and its marks are the means around their 10% and 90% points. Its count includes its share of the bonds, so a formally empty shell has one too.", "Energies are from the Fermi level, and states are counted down to −12 eV, or −17 for Ta 5d. A shell may have gaps between its marks, so its centre is a mean and needn't be a level. Weight in a distant band can pull a mark far out, and the centre too.", "Densities of states are of both spins, and are converged to about 5%, except beside narrow peaks and in dips. Those at the Fermi level are averaged over about 0.1 eV, so beside a steep edge they take in its tail.", "The rest of the states lies in shells that aren't named, such as most elements' outer s, or in no orbital, as between the atoms. Most metals' empty p shells aren't projected on, so their neighbours' counts and shares take in part of that weight.", "These states are calculated without spin–orbit coupling, which would split Ta 5d."], "values": {"filled_shells": {"Ta 5d": {"electrons_per_atom": 4.2, "centre_eV": -3.51, "lower_mark_eV": -5.4, "upper_mark_eV": -1.2}, "Ni 3d": {"electrons_per_atom": 8.9, "centre_eV": -1.8, "lower_mark_eV": -3.9, "upper_mark_eV": -0.6}, "Cu 3d": {"electrons_per_atom": 9.7, "centre_eV": -3.04, "lower_mark_eV": -4.4, "upper_mark_eV": -1.3}}, "states_at_the_fermi_level_per_eV_per_atom": 0.42, "mean_states_per_eV_per_atom_in_ranges_from_the_fermi_level": {"−1.5 to 0 eV": 1.84, "−0.3 to 0 eV": 0.56, "0 to 0.3 eV": 0.44, "0 to 1.5 eV": 0.46}, "shares_at_the_fermi_level_percent": {"Ni 3d": 54, "Cu 3d": 13, "Ta 5d": 11, "the rest": 22}, "states_at_the_fermi_level_per_eV_per_atom_of_its_element": {"Ta 5d": 0.54, "Ni 3d": 0.46, "Cu 3d": 0.14}}, "structure": {"cell": {"a": 4.272, "b": 5.215, "c": 6.158, "beta": 94.51}, "sites": [["Ta", "1a", 0, 0, 0], ["Ni", "2j", 0.5, 0.257, 0], ["Ni", "4o", 0.1539, 0.2527, 0.3351], ["Cu", "1b", 0, 0.5, 0], ["Cu", "2m", 0.3495, 0, 0.6638], ["Cu", "2n", 0.344, 0.5, 0.6679]], "relaxed_in": "r²SCAN", "starting_structure": "a calculated one from the Alexandria database"}, "ground_state": {"method": "r²SCAN", "program": "our DFT code", "energy_above_hull_meV_per_atom": 79, "magnetic_order": "none"}, "notes_on_the_results": {"notes": ["Within 1.5 eV of the Fermi level the density of states, per eV and atom and averaged over about 0.1 eV, is highest (2.70) at −1.20 eV. Within 1.5 eV of the Fermi level it is lowest (0.34) at +0.90 eV."]}, "run_times": {"this_property": ["Our DFT code, r²SCAN single point with density of states (12 atoms, 336 k-points, 2,288-point k-mesh for the density of states): 2.1 min on 16 vCPUs (Intel Xeon)."]}}